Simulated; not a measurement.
{"formula": "La9In3O2", "space_group": "P-3m1", "property": "magnetic moments under pressure", "method": {"name": "r²SCAN, from cells of slightly less and more volume with the shape and atoms relaxed, at 0 K", "program": "dft", "known_error": "In our tests of r²SCAN on three strongly magnetic metals, the net moment's fall with pressure was within 12% of the measured one in two of them, but three times too small in YFe₂, and in 29 crystals whose d ln m/d ln V was 1 or more, another meta-GGA found no magnetic order in half, and typically differed by a factor of two in the rest."}, "caution": "The crystal's structure or ground state is in some doubt; see the notes after the results.", "structure": {"cell": {"a": 7.235, "c": 8.888}, "sites": [["La", "3e", 0.5, 0, 0], ["La", "6i", 0.1703, 0.8297, 0.332], ["In", "1a", 0, 0, 0], ["In", "2d", "1/3", "2/3", 0.6667], ["O", "2d", "1/3", "2/3", 0.1577]], "relaxed_in": "r²SCAN", "starting_structure": "a calculated one from the Alexandria database"}, "values": {"log_moment_slope_with_log_volume": 3.22, "hydrostatic_bulk_modulus_GPa": 50.8}, "ground_state": {"method": "r²SCAN", "program": "dft", "energy_above_hull_meV_per_atom": 59, "magnetic_order": "antiferromagnetic"}, "notes_on_the_results": {"notes": ["With 2% less and more volume (steps of 0.02 in ln V), and the shape and atoms relaxed, in the same magnetic order, the pressure changes by +1.05 and −0.98 GPa, which is a bulk modulus of 50.8 GPa. Each 1% of volume changes a by 0.32% and c by 0.36%.", "The integral of the spin density's size, which is 0.18 μB per atom, changes by −6.81% when squeezed and by +6.09% when stretched, so d ln m/d ln V is 3.22.", "The remaining notes are on the crystal's structure and ground state.", "Only some starts reach its moments, and DFT often gives such a metal moments that the real one lacks, so this one's may not be real.", "In its magnetic order, a distortion strains the crystal by up to 0.7% and shifts atoms by up to 0.04 Å, which is averaged out in the structure that is given."]}, "run_times": {"this_property": ["r²SCAN relaxation in a fixed cell, 7 runs (28 atoms, 135 k-points, spin-polarised): from 2.2 min (1 step) to 5.2 min (4 steps) on 16 vCPUs (AMD EPYC), summing to 27 min."]}}